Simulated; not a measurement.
{"formula": "TiNi7Sb2As2", "space_group": "I4/mmm", "property": "electric field gradients and quadrupole couplings", "method": {"name": "r²SCAN", "program": "our DFT code", "known_error": "In our tests on 74 crystals, 83 quadrupole couplings of various elements lay typically 10% from the measured ones, and within 25% four times in five, though small ones can be far off."}, "notes": ["The gradients are for atoms at rest. Vzz is the tensor's principal value of largest size. A coupling is the size of eQVzz/h, for the isotope's tabulated quadrupole moment Q (Stone, IAEA, INDC(NDS)-0833, 2021). A site's number counts its element's sites in the structure's order.", "Spin–orbit coupling is left out, which can move the gradients at and beside Sb. In our tests it moved some heavy elements' by next to nothing, and Bi's in Bi₂Se₃ by over half."], "caution": "Some of these results are doubtful; see the notes after them.", "structure": {"cell": {"a": 3.598, "c": 28.31}, "sites": [["Ti", "2a", 0, 0, 0], ["Ni", "2b", 0, 0, 0.5], ["Ni", "4e", 0, 0, 0.3038], ["Ni", "8g", 0, 0.5, 0.0629], ["Sb", "4e", 0, 0, 0.2123], ["As", "4e", 0, 0, 0.3851]], "relaxed_in": "r²SCAN", "starting_structure": "a calculated one from the Alexandria database"}, "values": {"sites": {"Ti": {"Vzz_1e21_V_per_m2": 0.11, "asymmetry": 0.0, "isotope": "49Ti", "quadrupole_coupling_size_MHz": 0.655, "highest_NQR_line_MHz": 0.14}, "Ni1": {"Vzz_1e21_V_per_m2": -3.58, "asymmetry": 0.0, "isotope": "61Ni", "quadrupole_coupling_size_MHz": 14.0, "highest_NQR_line_MHz": 7.01}, "Ni2": {"Vzz_1e21_V_per_m2": -3.39, "asymmetry": 0.0, "isotope": "61Ni", "quadrupole_coupling_size_MHz": 13.3, "highest_NQR_line_MHz": 6.65}, "Ni3": {"Vzz_1e21_V_per_m2": -0.71, "asymmetry": 0.8, "isotope": "61Ni", "quadrupole_coupling_size_MHz": 2.79, "highest_NQR_line_MHz": 1.54}, "Sb": {"Vzz_1e21_V_per_m2": 3.58, "asymmetry": 0.0, "isotope": "121Sb", "quadrupole_coupling_size_MHz": 46.9, "highest_NQR_line_MHz": 14.1}, "As": {"Vzz_1e21_V_per_m2": -7.72, "asymmetry": 0.0, "Vzz_axis": "along c (towards a neighbouring Ni)", "isotope": "75As", "quadrupole_coupling_size_MHz": 58.1, "highest_NQR_line_MHz": 29.0}}}, "ground_state": {"method": "r²SCAN", "program": "our DFT code", "energy_above_hull_meV_per_atom": 78, "magnetic_order": "none"}, "notes_on_the_results": {"notes": ["By Löwdin's projections, As's p orbital along the axis of Vzz holds 1.30 electrons, and the two across it 1.21 each on average. These counts move charge from anions to cations, so they compare only between sites with like neighbours, and to about 0.03 electron. In our tests an imbalance of under 0.2 electron followed the gradient poorly.", "The gradient at Ni1, Ni2 and Ni3 is less sure than the known error says. In our repeats of gradients over 0.3 × 10²¹ V/m² that passed our other checks, our DFT code's and VASP's sizes differed by over a quarter at 17 of 48 sites of Ni and 12 of 44 of Ir, against 4% of all others.", "At Ti, Ni1, Ni2, Ni3 and Sb, a coarser mesh of k-points may change the gradient by up to a quarter, or by 0.04 × 10²¹ V/m² where it is small."]}, "run_times": {"this_property": ["Our DFT code, r²SCAN single point with electric field gradients (12 atoms, 1,323 k-points): 34 s on 16 vCPUs (Intel Xeon).", "Our DFT code, r²SCAN single point with electric field gradients (12 atoms, 484 k-points): 35 s on 4 vCPUs (Intel Xeon).", "Our DFT code, r²SCAN single point (12 atoms, 484 k-points): 66 s on 4 vCPUs (Intel Xeon).", "Together these used 16 vCPU-minutes."]}}